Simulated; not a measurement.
{"property": "adsorption energy", "adsorbate": "Cl2", "adsorbate_name": "chlorine", "adsorbate_formula": "Cl2", "surface": "bare NiAl(110)", "series": ["Adsorption of the halogens on bare NiAl(110), changing the halogen", "Adsorption of chlorinating gases on bare NiAl(110), changing the gas", "Adsorption of Cl2 on bare silicides and aluminides, changing the compound"], "definition": "The energy of the slab with one adsorbate, less those of the relaxed clean slab and the free adsorbate, so that a negative one means binding. It has no zero-point, thermal or spin–orbit term.", "method": "Plane-wave PAW DFT, with a dipole correction and Gaussian smearing of 0.2 eV, extrapolated to none. r²SCAN+rVV10 relaxed the slabs at a cutoff of 570 eV with a shifted 2×2 mesh, and their energies are single points with a Γ-centred 3×3 mesh. rev-vdW-DF2, vdW-DF2 and RPBE each relaxed the lowest structure and its references again, with no search of its own (so a looser form may be lower in it) and with the slab scaled to its own lattice, at 510 eV (570 for vdW-DF2). The free adsorbate is in a box, at Γ with 0.01 eV of smearing. The DFT code's cutoffs are the middle of a smooth edge, and its single points have its search for lower electronic states. The slab's runs have no spin.", "slab": "The slab was cut from the bulk crystal, with 4 atomic layers. The lowest 2 are held at the bulk's places. Its cell has 32 Ni and 32 Al, and one adsorbate on one side, which is 1.08 per nm².", "search": "The learned potential PET-MAD with D3 and another learned potential proposed poses from 208 starts and 24 further moves. DFT took a few steps in 6 trials, and went on to relax 2. The search was for the whole molecule, and didn't look for its reactions, whose products may lie much lower. Starts were put in contact, so a barrier may lie between the gas and a structure here.", "known_errors": "Against 21 measured energies of atoms, CH₃, CO and NO on late transition metals, most at a higher coverage than ours, r²SCAN+rVV10 failed our check. It missed them by 0.55 eV on average (23% of their mean), always binding too strongly, and changes between like cases by 0.14 eV (38%). The other methods' errors in the energies were 20% in rev-vdW-DF2, 8% in vdW-DF2 and 8% in RPBE. For CO and NO alone r²SCAN+rVV10's error was 51%, and it put CO on another site on 4 of 5 metals where it is measured on top. None of those adsorbates had Cl. Against the RPA on its own structures, on Cu, Ru, Mo and TiN, r²SCAN+rVV10 bound molecules more strongly by 0.42 eV on average (44%, in 38 cases), and atoms and radicals by 0.45 eV (12%, in 17). rev-vdW-DF2 did so by 21% and 13%. In 70 random cases, two searches that were at least as thorough as this one differed by over 0.05 eV in five (by up to 1.2 eV, or about 50%), and in a sixth only one of them found a minimum with the molecule whole. So a lower structure is missed in a few per cent or more. In 25 cases, 1.3 to 2 times the area moved the energy by 0.02 eV on average (1%), and 0.19 at most. On ten metallic faces two more held layers moved CO's and O's energies by 0.06 eV on average (2%), and by 0.13 at most.", "outcome": "No start stayed whole when DFT relaxed it, even one that began with no bond to the surface, so there is no value for the whole adsorbate. The rest is for the lowest product of those starts or of the same at other sites, which needn't be the lowest that there is.", "energy_of_that_product_eV": {"r²SCAN+rVV10": -4.26, "rev-vdW-DF2": -3.91, "vdW-DF2": -3.71, "RPBE": -3.22}, "agreement": "The 4 functionals agree on the sign. They span 1.04 eV, or 24% of r²SCAN+rVV10's value.", "in_r²SCAN+rVV10": {"geometry": {"about": "A bond here is a distance within 0.4 Å of the sum of two covalent radii, or 0.3 Å with H.", "binding": "It is split into 2 × Cl (bonded to the surface's Al and Ni). Within the adsorbate 1 Cl–Cl bond opened.", "bonds_to_the_surface": {"adsorbate Cl to surface Ni": {"ang": [2.36, 2.36], "bond_index_ICOBI": [0.17, 0.17]}, "adsorbate Cl to surface Al": {"ang": [2.38, 2.39, 2.61, 2.63], "bond_index_ICOBI": [0.47, 0.47, 0.29, 0.29]}}, "height_of_its_lowest_Cl_over_the_outermost_Al_and_Ni_ang": 1.93, "largest_move_in_the_slab_but_for_H_ang": {"Ni": 0.1}, "shortest_distance_to_its_periodic_images_ang": 6.56}, "rVV10's_term_within_the_whole_eV": -0.27, "bader_charges_e": {"net_on_the_adsorbate's_atoms": -1.56, "at_its_closest_bonds_before_and_after": {"surface Ni": [-1.8, -1.45], "adsorbate Cl": [0.0, -0.78], "surface Al": [1.51, 1.79]}}, "dipole_of_the_free_adsorbate_debye": 0.0, "work_function_clean_and_covered_eV": [4.87, 4.84], "d_band_centre_of_the_clean_site_from_the_fermi_level_eV": {"Ni": -1.65}, "structure": {"about": "In Å, from the slab's nearest atom, with z along the outward normal.", "cell_ang": [[11.43, 0.0, 0.0], [-5.715, 8.082, 0.0], [0.0, 0.0, 23.0]], "adsorbate": ["Cl 0.26 -1.22 2.01", "Cl 2.79 1.13 2.00"], "nearest_atoms_of_the_slab": ["Ni 0.00 0.00 0.00", "Ni 3.03 -0.09 0.00", "Al 1.53 -2.11 0.20", "Al 1.50 2.02 0.20", "Al 4.42 2.00 0.16", "Al -1.40 -2.09 0.16", "Ni 2.95 4.00 -0.07", "Ni 0.08 -4.10 -0.07", "Ni 5.86 -0.04 -0.05", "Ni -2.83 -0.05 -0.04"]}}, "as_the_other_functionals_relaxed_it": {"rev-vdW-DF2": {"lattice_longer_by_percent": 0.8, "bond_from_its_Cl_to_Al_ang": 2.38}, "vdW-DF2": {"lattice_longer_by_percent": 2.8, "binding": "It is split into 2 × Cl (bonded to the surface's Al). Within the adsorbate 1 Cl–Cl bond opened.", "bond_from_its_Cl_to_Al_ang": 2.2}, "RPBE": {"lattice_longer_by_percent": 2.1, "bond_from_its_Cl_to_Al_ang": 2.39}}, "orbital_levels_from_the_vacuum_eV": {"about": "An empty level within 1.2 eV of the vacuum is left out.", "r²SCAN+rVV10": {"free_adsorbate": {"highest_filled": -7.58, "lowest_empty": -4.12}}}, "runs_below": "They are those on the slab with its adsorbate, and any that ran out of memory. The references' had like inputs, and are left out with their warnings. The first steps were stopped after six on purpose, which the DFT code can call a failure.", "run_times": ["relaxations with a learned potential, and not DFT (66 atoms): 14 s on one shared H100.", "search for poses with the learned potential PET-MAD-S 1.6.0 and D3 (66 atoms): 552 s on 16 vCPUs (AMD EPYC).", "r²SCAN+rVV10 first steps from several poses in the DFT code, 2 runs (66 atoms): 241 to 585 s each on 8 vCPUs (Intel Xeon).", "r²SCAN+rVV10 relaxation, 2 runs (66 atoms): 226 to 625 s each on 8 vCPUs (AMD EPYC, Intel Xeon).", "r²SCAN+rVV10 single point (66 atoms): 316 s on 8 vCPUs (AMD EPYC).", "rev-vdW-DF2 relaxation (66 atoms): 71 s on 8 vCPUs (AMD EPYC).", "rev-vdW-DF2 single point (66 atoms): 63 s on 8 vCPUs (Intel Xeon).", "vdW-DF2 relaxation (66 atoms): 412 s on 8 vCPUs (AMD EPYC).", "vdW-DF2 single point (66 atoms): 93 s on 8 vCPUs (Intel Xeon).", "RPBE relaxation (66 atoms): 56 s on 8 vCPUs (AMD EPYC).", "RPBE single point (66 atoms): 84 s on 8 vCPUs (Intel Xeon)."]}